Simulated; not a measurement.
{"formula": "Ca2CoSbO6", "space_group": "P2_1/m", "property": "Mössbauer parameters", "of": {"nucleus": "121Sb"}, "method": {"name": "r²SCAN", "program": "dft", "known_error": "In our tests its isomer shifts missed 16 measured ones by 0.5 mm/s on average, and its quadrupole couplings missed 83 measured ones of various elements, three of them Sb's, by 10% in the median."}, "notes": ["The parameters are for atoms at rest. Velocities are for the γ ray of 37.13 keV. They are calculated without the U, on the structure and in the magnetic order that r²SCAN+U gave. The coupling is eQVzz, for the ground level's tabulated quadrupole moment Q of −543 mb (Stone, IAEA, INDC(NDS)-0833, 2021).", "The hyperfine field rests on the calculated magnetic order, leaves out its orbital and dipolar parts, and isn't given as a value. At Sb in Pd₂MnSb it was 15% too large (Phys. Rev. C 13, OSTI 7362589).", "The isomer shift is against InSb, from the density at the nucleus by a straight line that is fitted to the measured shifts of 16 sites. In our tests that line put InSb itself at +0.47 mm/s, and not at zero. How well it ranks similar crystals hasn't been tested.", "Spin–orbit coupling is left out, which can move the gradients at and beside Sb. In our tests it moved some heavy elements' by next to nothing, and Bi's in Bi₂Se₃ by over half.", "The gradients are those of the magnetic state, whose order, uneven filling of the orbitals or slight distortion can give a site a gradient or an asymmetry that the structure's symmetry forbids.", "The remaining notes are on the crystal's structure and ground state.", "In our tests on oxides, the gap in r²SCAN with a U missed measured ones by 0.5 eV on average, and was about as often too wide as too narrow.", "r²SCAN+U can choose the wrong magnetic order, or give one to a crystal that really has none."], "caution": "The crystal's structure or ground state is in some doubt; see the notes after the results.", "structure": {"cell": {"a": 5.445, "b": 7.593, "c": 5.613, "beta": 90.16}, "sites": [["Ca", "2e", 0.0172, 0.25, 0.4349], ["Ca", "2e", 0.4907, 0.25, 0.9552], ["Co", "2a", 0, 0, 0], ["Sb", "2d", 0.5, 0, 0.5], ["O", "2e", 0.6033, 0.25, 0.5335], ["O", "2e", 0.9258, 0.25, 0.0198], ["O", "4f", 0.2084, 0.046, 0.6957], ["O", "4f", 0.3072, 0.049, 0.2098]], "relaxed_in": "r²SCAN+U (U = 2.3 eV on Co)", "starting_structure": "a calculated one from the Alexandria database"}, "values": {"sites": {"Sb": {"isomer_shift_mm_per_s": 8.13, "quadrupole_coupling_mm_per_s": -4.82, "Vzz_1e21_V_per_m2": 11.0, "asymmetry": 0.21, "Vzz_axis": "towards a neighbouring O", "contact_hyperfine_field_T": null}}}, "ground_state": {"method": "r²SCAN+U", "program": "dft", "energy_above_hull_meV_per_atom": 41, "magnetic_order": "antiferromagnetic", "kind_of_order_is_decided_in_this_method": false}, "notes_on_the_results": {"notes": ["At Sb the calculation gives a contact hyperfine field of size 2.2 T.", "By Löwdin's projections, Sb's valence shell holds 0.95 s and 1.80 p electrons, of which the p orbital along the axis of Vzz holds 0.59 electrons, and the two across it 0.61 each on average. These counts move charge from anions to cations, so they compare only between sites with like neighbours, and to about 0.03 electron. In our tests an imbalance of under 0.2 electron followed the gradient poorly. In a few test crystals an s electron was worth about −19 mm/s of shift, and a p electron +1.", "The remaining notes are on the crystal's structure and ground state.", "The electrons with a U may settle in several states, and this is the lowest that a search found in this cell."]}, "run_times": {"this_property": ["r²SCAN single point, 3 runs (40 atoms, spin-polarised): from 46 s (3×3×3 k-mesh) to 1.9 min (90 k-points) on 16 vCPUs (AMD EPYC), summing to 4.3 min.", "r²SCAN single point with electric field gradients (40 atoms, 90 k-points, spin-polarised): 94 s on 16 vCPUs (AMD EPYC).", "Together these used 94 vCPU-minutes."]}}